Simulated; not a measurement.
{"material": "Ag₃Sb on SiGe(110)", "family": "metallic compounds on silicon and germanium", "design": {"semiconductor": "SiGe", "face": "(110)", "contact": "Ag3Sb"}, "name": "Ag₃Sb on SiGe(110)", "semiconductor": "SiGe", "semiconductor_face": "(110)", "contact": "Ag3Sb", "contact_structure": "relaxed from COD 1510041", "contact_space_group": "Pmmn", "spin": "none, so any magnetic order is left out", "terminating_element": null, "segregated_element": null, "method": "Periodic cells of alternating semiconductor and contact, each with two interfaces and its own orientation of the contact, which takes the strain. The learned potential PET-MAD chose each cell's endings and arrangement. Our DFT code then relaxed all but the semiconductor's middle in r²SCAN (PAW, 480 eV). A barrier joins r²SCAN's Fermi level to the bulk's HSE06 band edges through the electrostatic potential in that middle, with spin–orbit coupling in the valence edge. It and the interface energy are means of the cell's two interfaces. The interface energy is against the bulk semiconductor and the strained contact, whose strain energy is the learned potential's, at the chemical potentials given, which are in the middle of any range that is left free, and against the pure element for any added atoms. That with no reservoir has each cell at the potentials that favour it least, of those that the two crystals allow. A relaxation has settled once its forces are under 0.12 eV/Å and the next step promises under 0.03 eV, or once they are under 0.35 eV/Å and two steps have gained under 0.03 eV.", "check_against_measurements": {"summary": "This method failed its comparison with measurements on such contacts. Against published barriers of 12 compound contacts on Si and Ge, half of them sputtered nitrides and most with one reading, it was 0.30 eV off (root mean square). The difference between two contacts was 0.36 eV off, which is worse than the 0.26 eV of predicting none, and had the right sign in only 7 of 18 pairs that differ by 0.2 eV or more. Three of the nitrides, including the worst miss, had an amorphous layer at the interface, which the calculation lacks, but it fails without them too. SiGe and interface energies are unchecked. So these values are this method's, and aren't known to be a real contact's.", "properties": {}}, "notes": ["every interface is clean and at 0 K; the search lets the outer 3 to 4 Å of each crystal mix, which for a reactive metal can take up most or all of the contact, as that may be only 11 Å thick", "the search is short and can miss the lowest arrangement, and the barriers have no image lowering or band bending", "the k-mesh is shifted to leave out the zone's centre, so states at a band's very edge aren't sampled; a negative barrier means that the Fermi level lies in the band, and its size is rough", "VASP supplied the band edges' small steps from the k-mesh to the true extrema, and the spin–orbit shift", "SiGe is an ordered crystal, which stands for the alloy with equal parts"], "electron_barrier_eV": 0.85, "hole_barrier_eV": 0.19, "hse06_band_gap_eV": 1.03, "interface_energy_J_per_m2": 0.68, "interface_energy_with_no_reservoir_J_per_m2": 0.68, "values_are": "means over the cells", "cells_without_a_result": 0, "barrier_standard_error_eV": 0.1, "barrier_standard_error_is": "from the 0.14 eV by which such a contact's cells usually scatter", "chemical_potentials_against_the_elements_eV": {"Si": 0.01, "Ge": 0.01, "Ag": 0.04, "Sb": 0.04}, "cells": [{"contact_face": "(110)", "contact_strains_percent": [4.3, 1.4], "area_angstrom2": 43.5, "formula": "Ag20Ge26Sb8Si26", "electron_barrier_eV": 0.83, "hole_barrier_eV": 0.2, "interface_energy_J_per_m2": 0.68, "k_mesh": [6, 4, 1], "largest_force_eV_per_angstrom": 0.062, "relaxation_settled": true, "thickest_mixed_layer_angstrom": 0.0, "contact_atoms": 28, "contact_atoms_over_3.6_angstrom_from_the_semiconductors": 19, "structure_from_the_learned_potential": {"lattice_angstrom": [[0.0, 5.545, 0.0], [-7.841, 0.0, 0.0], [-0.616, 2.106, 39.152]], "species": ["Ag", "Ag", "Ag", "Ag", "Sb", "Sb", "Ag", "Si", "Ge", "Si", "Ge", "Ge", "Ge", "Si", "Si", "Si", "Si", "Ge", "Ge", "Si", "Si", "Ge", "Ge", "Si", "Si", "Ge", "Ge", "Si", "Si", "Ge", "Ge", "Si", "Si", "Ge", "Ge", "Si", "Si", "Ge", "Ge", "Si", "Si", "Ge", "Ge", "Si", "Si", "Ge", "Ge", "Ge", "Ge", "Si", "Si", "Si", "Ge", "Si", "Ge", "Ge", "Ge", "Si", "Si", "Ag", "Sb", "Sb", "Ag", "Ag", "Ag", "Ag", "Ag", "Ag", "Sb", "Sb", "Ag", "Ag", "Ag", "Ag", "Ag", "Ag", "Sb", "Sb", "Ag", "Ag"], "cartesian_positions_angstrom": [[-6.401, 5.538, -16.043], [-2.895, 3.372, -15.794], [-5.746, 2.797, -14.735], [-0.57, 4.319, -14.472], [-4.127, 5.33, -14.089], [-1.693, 1.55, -13.992], [-6.799, 0.7, -13.278], [-5.949, 2.68, -11.896], [-7.768, 4.223, -11.777], [-1.902, 2.83, -11.752], [-3.965, 4.058, -11.732], [-5.875, 1.399, -9.833], [-1.948, 1.375, -9.827], [-3.93, 5.544, -9.834], [-7.824, 5.554, -9.791], [-5.871, 2.773, -7.858], [-1.963, 2.764, -7.857], [-3.914, 4.165, -7.855], [-7.838, 4.149, -7.841], [-3.918, -0.0, -5.886], [0.001, -0.002, -5.883], [-5.877, 1.388, -5.889], [-1.958, 1.387, -5.884], [-1.96, 2.772, -3.921], [-5.881, 2.772, -3.921], [-3.921, 4.158, -3.921], [0.0, 4.158, -3.921], [0.0, 0.0, -1.96], [-3.921, 0.0, -1.96], [-1.96, 1.386, -1.96], [-5.881, 1.386, -1.96], [-5.881, 2.772, 0.0], [-1.96, 2.772, 0.0], [0.0, 4.158, 0.0], [-3.921, 4.158, 0.0], [-3.921, 0.0, 1.96], [0.0, 0.0, 1.96], [-5.881, 1.386, 1.96], [-1.96, 1.386, 1.96], [-1.96, 2.772, 3.921], [-5.881, 2.772, 3.921], [-3.921, 4.158, 3.921], [0.0, 4.158, 3.921], [-0.005, -0.003, 5.888], [-3.922, 0.001, 5.876], [-1.958, 1.387, 5.891], [-5.886, 1.389, 5.886], [-3.912, 4.145, 7.825], [-0.014, 4.173, 7.868], [-5.896, 2.785, 7.848], [-1.954, 2.755, 7.874], [-3.929, 5.562, 9.755], [-5.89, 1.365, 9.784], [-7.848, 5.529, 9.867], [-1.97, 1.395, 9.872], [-3.99, 4.245, 11.724], [-7.786, 4.026, 11.765], [-5.793, 2.65, 11.804], [-2.038, 2.838, 11.828], [-4.908, 0.671, 13.315], [-7.433, 5.215, 14.165], [-2.365, 1.654, 14.138], [-4.921, 3.362, 14.258], [-7.586, 2.468, 15.106], [-2.242, 4.292, 15.221], [-4.992, -0.08, 16.126], [0.127, 4.494, 17.15], [-3.932, 2.686, 16.88], [-2.596, 5.473, 17.804], [-6.597, 1.813, 17.72], [-5.248, 4.466, 18.813], [-1.599, 2.683, 18.73], [-0.254, 5.625, 19.737], [-4.273, 1.724, 19.599], [-2.888, 4.601, 20.526], [-7.029, 2.886, 20.39], [-5.803, 5.339, 21.58], [-1.758, 1.828, 21.65], [-0.739, 4.519, 22.508], [-4.413, 2.874, 22.18]]}, "structure_relaxed_in_r2scan": {"lattice_angstrom": [[0.0, 5.545, 0.0], [-7.841, 0.0, 0.0], [-0.821, 2.454, 39.23]], "species": ["Ag", "Ag", "Ag", "Ag", "Sb", "Sb", "Ag", "Si", "Ge", "Si", "Ge", "Ge", "Ge", "Si", "Si", "Si", "Si", "Ge", "Ge", "Si", "Si", "Ge", "Ge", "Si", "Si", "Ge", "Ge", "Si", "Si", "Ge", "Ge", "Si", "Si", "Ge", "Ge", "Si", "Si", "Ge", "Ge", "Si", "Si", "Ge", "Ge", "Si", "Si", "Ge", "Ge", "Ge", "Ge", "Si", "Si", "Si", "Ge", "Si", "Ge", "Ge", "Ge", "Si", "Si", "Ag", "Sb", "Sb", "Ag", "Ag", "Ag", "Ag", "Ag", "Ag", "Sb", "Sb", "Ag", "Ag", "Ag", "Ag", "Ag", "Ag", "Sb", "Sb", "Ag", "Ag"], "cartesian_positions_angstrom": [[-6.19, 5.555, -16.011], [-2.91, 3.331, -15.865], [-5.81, 2.884, -14.638], [-0.577, 4.448, -14.544], [-4.023, 5.262, -14.088], [-1.789, 1.624, -13.97], [-6.771, 0.706, -13.285], [-5.978, 2.681, -11.875], [-7.788, 4.242, -11.817], [-1.916, 2.85, -11.699], [-3.983, 4.045, -11.691], [-5.898, 1.404, -9.821], [-1.962, 1.376, -9.8], [-3.948, 5.554, -9.817], [-7.843, 5.543, -9.803], [-5.886, 2.778, -7.85], [-1.972, 2.774, -7.843], [-3.928, 4.164, -7.847], [-7.851, 4.158, -7.845], [-3.926, 0.002, -5.882], [-0.005, -0.0, -5.882], [-5.886, 1.389, -5.886], [-1.966, 1.387, -5.882], [-1.96, 2.772, -3.921], [-5.881, 2.772, -3.921], [-3.921, 4.158, -3.921], [0.0, 4.158, -3.921], [0.0, 0.0, -1.96], [-3.921, 0.0, -1.96], [-1.96, 1.386, -1.96], [-5.881, 1.386, -1.96], [-5.881, 2.772, 0.0], [-1.96, 2.772, 0.0], [0.0, 4.158, 0.0], [-3.921, 4.158, 0.0], [-3.921, 0.0, 1.96], [0.0, 0.0, 1.96], [-5.881, 1.386, 1.96], [-1.96, 1.386, 1.96], [-1.96, 2.772, 3.921], [-5.881, 2.772, 3.921], [-3.921, 4.158, 3.921], [0.0, 4.158, 3.921], [-0.008, 0.005, 5.884], [-3.922, 0.002, 5.875], [-1.962, 1.392, 5.89], [-5.889, 1.391, 5.88], [-3.916, 4.144, 7.821], [-0.022, 4.178, 7.856], [-5.905, 2.792, 7.832], [-1.954, 2.766, 7.866], [-3.934, 5.575, 9.737], [-5.896, 1.374, 9.756], [-7.859, 5.533, 9.854], [-1.973, 1.413, 9.865], [-4.024, 4.28, 11.708], [-7.795, 4.023, 11.761], [-5.78, 2.654, 11.763], [-2.067, 2.872, 11.818], [-4.97, 0.704, 13.309], [-7.385, 5.148, 14.187], [-2.453, 1.694, 14.129], [-4.948, 3.399, 14.25], [-7.64, 2.387, 15.002], [-2.228, 4.35, 15.197], [-4.879, -0.099, 16.145], [0.183, 4.445, 17.073], [-3.842, 2.698, 16.779], [-2.484, 5.347, 17.937], [-6.472, 1.832, 17.62], [-5.207, 4.442, 18.87], [-1.516, 2.641, 18.708], [-0.12, 5.554, 19.724], [-4.181, 1.699, 19.496], [-2.899, 4.7, 20.665], [-6.89, 2.641, 20.324], [-6.02, 4.967, 21.784], [-1.711, 1.877, 21.655], [-0.999, 4.643, 22.819], [-4.321, 2.775, 22.14]]}}, {"contact_face": "(100)", "contact_strains_percent": [4.3, -1.9], "area_angstrom2": 65.2, "formula": "Ag37Ge42Sb14Si42", "electron_barrier_eV": 0.86, "hole_barrier_eV": 0.18, "interface_energy_J_per_m2": 0.69, "k_mesh": [6, 2, 1], "largest_force_eV_per_angstrom": 0.08, "relaxation_settled": true, "thickest_mixed_layer_angstrom": 0.0, "contact_atoms": 51, "contact_atoms_over_3.6_angstrom_from_the_semiconductors": 40, "structure_from_the_learned_potential": {"lattice_angstrom": [[0.0, 5.545, 0.0], [-11.762, 0.0, 0.0], [-0.016, 2.701, 44.058]], "species": ["Ag", "Ag", "Sb", "Ag", "Ag", "Sb", "Ag", "Ag", "Ag", "Ag", "Ag", "Ag", "Sb", "Sb", "Ag", "Ge", "Si", "Si", "Ge", "Ge", "Si", "Si", "Ge", "Si", "Ge", "Si", "Ge", "Ge", "Si", "Ge", "Si", "Ge", "Si", "Si", "Si", "Si", "Ge", "Ge", "Ge", "Si", "Si", "Si", "Ge", "Ge", "Ge", "Si", "Si", "Si", "Ge", "Ge", "Ge", "Si", "Si", "Si", "Ge", "Ge", "Ge", "Si", "Si", "Si", "Ge", "Ge", "Ge", "Si", "Si", "Si", "Ge", "Ge", "Ge", "Si", "Si", "Si", "Ge", "Ge", "Ge", "Si", "Si", "Si", "Ge", "Ge", "Ge", "Ge", "Ge", "Ge", "Si", "Si", "Si", "Si", "Si", "Ge", "Ge", "Si", "Ge", "Ge", "Ge", "Si", "Si", "Ge", "Si", "Sb", "Sb", "Ag", "Ag", "Sb", "Ag", "Ag", "Ag", "Ag", "Sb", "Ag", "Ag", "Ag", "Ag", "Ag", "Ag", "Sb", "Sb", "Ag", "Ag", "Ag", "Ag", "Ag", "Ag", "Ag", "Ag", "Sb", "Sb", "Ag", "Ag", "Ag", "Ag", "Sb", "Sb", "Ag", "Ag"], "cartesian_positions_angstrom": [[-10.93, 0.558, -18.659], [-6.229, 3.598, -18.565], [-2.054, 0.881, -18.387], [-3.293, 3.526, -18.562], [-0.33, 3.275, -18.568], [-8.011, 1.34, -18.192], [-4.94, 0.785, -18.115], [-9.071, 3.972, -18.06], [-6.911, 5.245, -16.212], [-10.635, 1.865, -16.254], [-1.813, 2.76, -16.128], [-6.272, 2.467, -15.984], [-11.389, 4.624, -16.071], [-4.196, 4.3, -15.984], [-8.85, 3.586, -15.117], [-1.949, 1.474, -13.926], [-7.852, 5.476, -13.737], [-3.91, 0.077, -13.761], [-5.919, 1.37, -13.72], [-9.716, 1.442, -13.714], [-11.732, 0.116, -13.699], [-1.957, 2.743, -11.871], [-3.906, 4.149, -11.84], [-5.887, 2.782, -11.787], [0.003, 4.142, -11.817], [-9.784, 2.787, -11.746], [-7.833, 4.167, -11.728], [-1.956, 1.401, -9.858], [-3.907, 5.538, -9.857], [-5.856, 1.402, -9.814], [-0.006, 5.54, -9.844], [-9.806, 1.387, -9.794], [-7.826, 5.57, -9.791], [-1.959, 2.77, -7.872], [-5.868, 2.781, -7.846], [-9.803, 2.781, -7.84], [-3.909, 4.171, -7.87], [-0.003, 4.166, -7.864], [-7.833, 4.164, -7.843], [-0.003, -0.001, -5.89], [-7.838, 0.003, -5.88], [-3.914, -0.001, -5.891], [-1.958, 1.392, -5.894], [-9.801, 1.386, -5.882], [-5.873, 1.387, -5.885], [-9.802, 2.772, -3.921], [-5.881, 2.772, -3.921], [-1.96, 2.772, -3.921], [0.0, 4.158, -3.921], [-7.841, 4.158, -3.921], [-3.921, 4.158, -3.921], [-7.841, 0.0, -1.96], [-3.921, 0.0, -1.96], [0.0, 0.0, -1.96], [-9.802, 1.386, -1.96], [-5.881, 1.386, -1.96], [-1.96, 1.386, -1.96], [-5.881, 2.772, 0.0], [-1.96, 2.772, 0.0], [-9.802, 2.772, 0.0], [-7.841, 4.158, 0.0], [-3.921, 4.158, 0.0], [0.0, 4.158, 0.0], [-3.921, 0.0, 1.96], [0.0, 0.0, 1.96], [-7.841, 0.0, 1.96], [-5.881, 1.386, 1.96], [-1.96, 1.386, 1.96], [-9.802, 1.386, 1.96], [-1.96, 2.772, 3.921], [-9.802, 2.772, 3.921], [-5.881, 2.772, 3.921], [-3.921, 4.158, 3.921], [0.0, 4.158, 3.921], [-7.841, 4.158, 3.921], [-0.002, -0.005, 5.886], [-7.845, 0.003, 5.892], [-3.927, -0.005, 5.886], [-1.963, 1.383, 5.896], [-9.806, 1.389, 5.886], [-5.881, 1.389, 5.886], [-0.014, 4.158, 7.854], [-3.916, 4.159, 7.854], [-7.846, 4.155, 7.856], [-5.898, 2.764, 7.862], [-9.796, 2.764, 7.863], [-1.966, 2.77, 7.869], [-0.034, 0.055, 9.787], [-3.904, 0.058, 9.786], [-5.915, 1.327, 9.793], [-9.784, 1.324, 9.793], [-7.849, 5.397, 9.918], [-1.967, 1.527, 9.933], [-11.669, 4.285, 11.776], [-4.034, 4.289, 11.777], [-5.788, 2.628, 11.8], [-9.914, 2.624, 11.801], [-7.852, 3.915, 11.935], [-1.971, 3.003, 11.965], [-4.934, 0.74, 13.507], [-10.775, 0.736, 13.506], [-7.852, 5.52, 13.836], [-1.972, 1.463, 13.842], [-1.982, 3.682, 15.819], [-6.375, 0.696, 16.091], [-9.33, 0.703, 16.083], [-3.481, 0.637, 16.054], [-0.471, 0.619, 16.051], [-7.856, 3.411, 15.938], [-4.922, 3.473, 16.096], [-10.797, 3.475, 16.072], [-3.426, 4.444, 18.382], [-9.291, 4.402, 18.372], [-0.55, 4.414, 18.376], [-6.427, 4.431, 18.404], [-4.913, 1.528, 18.472], [-10.802, 1.521, 18.452], [-1.978, 1.674, 18.347], [-7.846, 1.623, 18.451], [-3.428, 0.569, 20.823], [-9.292, 0.519, 20.775], [-0.516, 0.567, 20.771], [-6.373, 0.536, 20.879], [-4.926, 3.548, 20.818], [-10.803, 3.484, 20.78], [-2.004, 3.464, 20.8], [-7.851, 3.456, 20.887], [-3.518, 4.429, 23.278], [-9.353, 4.427, 23.247], [-0.6, 4.387, 23.137], [-6.437, 4.338, 23.37], [-4.911, 1.652, 23.192], [-10.752, 1.484, 23.17], [-1.937, 1.6, 23.174], [-7.872, 1.549, 23.232]]}, "structure_relaxed_in_r2scan": {"lattice_angstrom": [[0.0, 5.545, 0.0], [-11.762, 0.0, 0.0], [0.017, 2.67, 44.165]], "species": ["Ag", "Ag", "Sb", "Ag", "Ag", "Sb", "Ag", "Ag", "Ag", "Ag", "Ag", "Ag", "Sb", "Sb", "Ag", "Ge", "Si", "Si", "Ge", "Ge", "Si", "Si", "Ge", "Si", "Ge", "Si", "Ge", "Ge", "Si", "Ge", "Si", "Ge", "Si", "Si", "Si", "Si", "Ge", "Ge", "Ge", "Si", "Si", "Si", "Ge", "Ge", "Ge", "Si", "Si", "Si", "Ge", "Ge", "Ge", "Si", "Si", "Si", "Ge", "Ge", "Ge", "Si", "Si", "Si", "Ge", "Ge", "Ge", "Si", "Si", "Si", "Ge", "Ge", "Ge", "Si", "Si", "Si", "Ge", "Ge", "Ge", "Si", "Si", "Si", "Ge", "Ge", "Ge", "Ge", "Ge", "Ge", "Si", "Si", "Si", "Si", "Si", "Ge", "Ge", "Si", "Ge", "Ge", "Ge", "Si", "Si", "Ge", "Si", "Sb", "Sb", "Ag", "Ag", "Sb", "Ag", "Ag", "Ag", "Ag", "Sb", "Ag", "Ag", "Ag", "Ag", "Ag", "Ag", "Sb", "Sb", "Ag", "Ag", "Ag", "Ag", "Ag", "Ag", "Ag", "Ag", "Sb", "Sb", "Ag", "Ag", "Ag", "Ag", "Sb", "Sb", "Ag", "Ag"], "cartesian_positions_angstrom": [[-10.985, 0.531, -18.661], [-6.229, 3.577, -18.573], [-2.125, 0.89, -18.396], [-3.306, 3.557, -18.544], [-0.362, 3.274, -18.579], [-8.004, 1.364, -18.178], [-4.984, 0.74, -18.154], [-9.116, 3.986, -18.003], [-6.873, 5.183, -16.205], [-10.606, 1.863, -16.263], [-1.789, 2.734, -16.12], [-6.324, 2.386, -15.994], [-11.438, 4.607, -16.054], [-4.211, 4.124, -15.86], [-8.856, 3.598, -15.087], [-1.936, 1.459, -13.911], [-7.848, 5.504, -13.752], [-3.9, 0.064, -13.726], [-5.896, 1.37, -13.675], [-9.706, 1.46, -13.706], [-11.703, 0.121, -13.669], [-1.948, 2.736, -11.846], [-3.89, 4.153, -11.793], [-5.879, 2.808, -11.769], [0.008, 4.144, -11.79], [-9.771, 2.797, -11.736], [-7.826, 4.194, -11.727], [-1.949, 1.401, -9.838], [-3.899, 5.55, -9.83], [-5.856, 1.4, -9.808], [0.0, 5.544, -9.826], [-9.802, 1.39, -9.79], [-7.824, 5.576, -9.789], [-1.954, 2.775, -7.862], [-5.865, 2.786, -7.848], [-9.8, 2.782, -7.839], [-3.908, 4.173, -7.854], [0.002, 4.168, -7.851], [-7.833, 4.167, -7.839], [-0.001, 0.004, -5.885], [-7.836, 0.006, -5.88], [-3.913, 0.004, -5.885], [-1.957, 1.397, -5.891], [-9.8, 1.39, -5.881], [-5.874, 1.392, -5.886], [-9.802, 2.772, -3.921], [-5.881, 2.772, -3.921], [-1.96, 2.772, -3.921], [0.0, 4.158, -3.921], [-7.841, 4.158, -3.921], [-3.921, 4.158, -3.921], [-7.841, 0.0, -1.96], [-3.921, 0.0, -1.96], [0.0, 0.0, -1.96], [-9.802, 1.386, -1.96], [-5.881, 1.386, -1.96], [-1.96, 1.386, -1.96], [-5.881, 2.772, 0.0], [-1.96, 2.772, 0.0], [-9.802, 2.772, 0.0], [-7.841, 4.158, 0.0], [-3.921, 4.158, 0.0], [0.0, 4.158, 0.0], [-3.921, 0.0, 1.96], [0.0, 0.0, 1.96], [-7.841, 0.0, 1.96], [-5.881, 1.386, 1.96], [-1.96, 1.386, 1.96], [-9.802, 1.386, 1.96], [-1.96, 2.772, 3.921], [-9.802, 2.772, 3.921], [-5.881, 2.772, 3.921], [-3.921, 4.158, 3.921], [0.0, 4.158, 3.921], [-7.841, 4.158, 3.921], [0.001, -0.005, 5.881], [-7.844, 0.008, 5.881], [-3.926, -0.005, 5.88], [-1.962, 1.379, 5.891], [-9.808, 1.39, 5.881], [-5.879, 1.39, 5.881], [-0.013, 4.157, 7.847], [-3.915, 4.157, 7.846], [-7.845, 4.152, 7.828], [-5.898, 2.767, 7.848], [-9.792, 2.766, 7.85], [-1.964, 2.779, 7.847], [-0.033, 0.054, 9.772], [-3.898, 0.056, 9.77], [-5.916, 1.322, 9.771], [-9.777, 1.32, 9.772], [-7.846, 5.388, 9.881], [-1.965, 1.528, 9.901], [-11.662, 4.273, 11.754], [-4.031, 4.277, 11.753], [-5.783, 2.627, 11.775], [-9.91, 2.624, 11.777], [-7.847, 3.917, 11.887], [-1.966, 2.997, 11.925], [-4.894, 0.732, 13.456], [-10.818, 0.734, 13.456], [-7.853, 5.564, 13.764], [-1.978, 1.408, 13.771], [-1.969, 3.729, 15.77], [-6.377, 0.76, 16.031], [-9.328, 0.779, 16.022], [-3.502, 0.622, 16.022], [-0.452, 0.625, 16.02], [-7.852, 3.493, 15.907], [-4.914, 3.44, 16.091], [-10.801, 3.45, 16.057], [-3.402, 4.438, 18.377], [-9.274, 4.434, 18.358], [-0.559, 4.41, 18.368], [-6.432, 4.46, 18.405], [-4.888, 1.464, 18.464], [-10.83, 1.45, 18.45], [-1.981, 1.726, 18.308], [-7.846, 1.72, 18.434], [-3.442, 0.561, 20.859], [-9.305, 0.53, 20.794], [-0.504, 0.565, 20.826], [-6.368, 0.553, 20.888], [-4.925, 3.521, 20.851], [-10.804, 3.458, 20.801], [-1.988, 3.506, 20.833], [-7.862, 3.501, 20.892], [-3.497, 4.453, 23.337], [-9.335, 4.365, 23.298], [-0.618, 4.382, 23.222], [-6.443, 4.306, 23.416], [-4.936, 1.62, 23.255], [-10.725, 1.412, 23.285], [-1.94, 1.638, 23.242], [-7.859, 1.52, 23.296]]}}], "run_times": ["structure search with the learned potential PET-MAD, 2 runs (80 to 135 atoms): 343 to 494 s each on 16 vCPUs (AMD EPYC).", "r²SCAN relaxation in our DFT code, 2 runs (80 to 135 atoms): 120 to 123 s each on 16 vCPUs (AMD EPYC, Intel Xeon).", "r²SCAN single point in our DFT code (80 atoms): 202 s on 16 vCPUs (AMD EPYC).", "r²SCAN single point in our DFT code (135 atoms): 177 s on 16 vCPUs (AMD EPYC)."]}